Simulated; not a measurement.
{"formula": "YInTe3", "space_group": "Ama2", "property": "large polarons", "method": {"name": "r²SCAN+rVV10, by Fröhlich's model and Feynman's solution of it, from the band masses, the Born charges and the vibrations at Γ, with the response to a field in r²SCAN", "program": "dft", "known_error": "In our tests on six simple semiconductors and halides, the electrons' coupling lay within 20% of the value that follows from measurements in five (listed by Devreese, arXiv:cond-mat/0004497) and was half of it in CuCl (whose measured phonon we took from memory), and holes, edges of d or f bands and compounds of Pb, Bi or Po weren't tested."}, "notes": ["Spin–orbit coupling is left out. Where an edge is made of the levels of In or Te, other than s levels, it can change that carrier's mass severalfold, and the other values change with the mass.", "Masses are in electron masses, at the polar phonons' energy from each band edge, and α is the Fröhlich coupling. The model leaves out short-range forces, which can trap a carrier whatever its α.", "Here k is in the reciprocal vectors of the cell that is given.", "The remaining notes are on the crystal's structure and ground state.", "Without spin–orbit coupling, a narrow gap in r²SCAN+rVV10 of a compound of Sb, Te, Hg or Tl can be too wide as well as too narrow.", "With spin–orbit coupling a gap in r²SCAN+rVV10 is usually too narrow, so it needn't be nearer the real one than the gap without."], "caution": "Some of these results are doubtful; see the notes after them.", "structure": {"cell": {"a": 4.418, "b": 23.582, "c": 7.241}, "sites": [["Y", "4b", 0.25, 0.1684, 0], ["In", "4b", 0.25, 0.3759, 0.0702], ["Te", "4b", 0.25, 0.0679, 0.7297], ["Te", "4b", 0.25, 0.2709, 0.2661], ["Te", "4b", 0.25, 0.3966, 0.6966]], "relaxed_in": "r²SCAN+rVV10", "starting_structure": "a calculated one from the Alexandria database"}, "values": {"electron_frohlich_coupling": 0.685, "electron_polaron_binding_meV": 15, "electron_polaron_mass_m_e": 0.36, "hole_frohlich_coupling": 0.765, "hole_polaron_binding_meV": 16, "hole_polaron_mass_m_e": 0.41, "mean_longitudinal_polar_phonon_meV": 21}, "ground_state": {"method": "r²SCAN+rVV10", "program": "dft", "energy_above_hull_meV_per_atom": 41, "magnetic_order": "none"}, "notes_on_the_results": {"notes": ["ε∞ is 7.64 and ε₀ is 12.0, and 1/ε∞ − 1/ε₀, as a mean over directions, is 0.0462. The longitudinal polar modes that screen most lie between 17 and 25 meV.", "Electrons, at the zone-boundary point k = (0, 1, 0): the conductivity mass is 0.31, and α uses ⟨√m⟩² = 0.34. Summed over the polar modes, α is 0.68, and with a mean phonon of 21 meV the length √(ħ/2mω) is 23.1 Å. The polaron is bound by 14.5 meV, and its mass is 0.36. With the band's anisotropy, the coupling is taken to add to the polaron's mass as α = 0.77 would in a round band. By direction and band, the masses run from about 0.18 to 0.65 or more, so one mass stands for them only roughly. Another valley at the zone-boundary point k = (0.5, 0.5, 0.5), 0.07 eV further from the gap, is left out.", "Holes, at Γ: the conductivity mass is 0.34, and α uses ⟨√m⟩² = 0.43. Summed over the polar modes, α is 0.76, and with a mean phonon of 21 meV the length √(ħ/2mω) is 20.5 Å. The polaron is bound by 16.2 meV, and its mass is 0.41. With the band's anisotropy, the coupling is taken to add to the polaron's mass as α = 1.02 would in a round band. By direction and band, the masses run from about 0.15 to 1.1 or more, so one mass stands for them only roughly.", "In this method a strain lowers the structure's energy, so it is mechanically unstable, and these values are for it undistorted.", "With so narrow a calculated gap, ε∞ and a light band's mass can be far off, and the polarons' values with them."]}, "run_times": {"this_property": ["r²SCAN+rVV10 finite-difference Γ-point phonons with their ground state (10 atoms, 60 k-points): 3.9 min on 16 vCPUs (Intel Xeon).", "r²SCAN DFPT permittivity and Born charges with their ground state (10 atoms, 60 k-points, further k-points of its own for the field's response): 7.8 min on 4 vCPUs (Intel Xeon Platinum 8488C).", "r²SCAN+rVV10 single point with band energies, 2 runs (10 atoms, 32 k-points, bands at 56 k-points): 19 to 20 s each on 16 vCPUs (Intel Xeon).", "r²SCAN+rVV10 single point with band energies, 3 runs (10 atoms, 32 k-points, bands at 5 k-points): 18 to 21 s each on 4 vCPUs (Intel Xeon), summing to 59 s.", "Together these used 1.8 vCPU-hours."]}}